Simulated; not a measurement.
{"step": "SiFI3* → SiFI2* + I*", "face": "CoSi₂(111)", "about": "Part of a network of reactions for the thermal atomic layer deposition of CoSi2 on itself. The slab was cut from the crystal at rev-vdW-DF2's lattice (a = 5.349 Å), and is 10.7 Å thick, with its lowest 50% of atoms held and Si outermost. In rev-vdW-DF2 it had the lowest surface energy of 18 endings of 9 low-index faces that aren't polar, each in its smallest cell, at chemical potentials midway between those of the film's equilibria with its two neighbouring solids. In rev-vdW-DF2's tests of this slab with Cl, CO and an adatom, a finer k-mesh than the energies' moved an energy of adsorption by up to 0.02 eV (1.6%), a wider cell (where the site was the same) by 0.01 eV (1.2%), and more held layers by 0.09 eV (7.5%), where the percentages are of those energies' mean size.", "method": "Plane-wave PAW DFT in our DFT code. rev-vdW-DF2 made the structures and vibrations, from starts that learned potentials proposed, and r²SCAN+rVV10, optB88-vdW and RPBE are single points on those structures. optB88-vdW is close kin to rev-vdW-DF2, so their agreement shows little, and RPBE has no dispersion, so it binds large fragments too weakly. A star marks what is adsorbed. Each fragment is alone in its cell on a clean face, where a film that grows is crowded and rough. Energies are electronic, with no zero-point energy unless they say so. The slab is Co36Si72, with its lowest 54 atoms held, in a cell of 1.12 nm² by 30 Å, with a dipole correction. Its k-mesh is 2×2 shifted for structures and 3×3 shifted for energies, which are extrapolated from a Gaussian smearing of 0.2 eV. Each energy had a search for lower electronic states. rev-vdW-DF2's also tested for a magnet, and the other methods have spin only where it found one. Wavenumbers are with the slab held still, so by the reduced mass the stretch of a bond to one of its atoms is too low, by up to about half where that atom is much the lighter. Reactants and products are each at their lowest found, and apart, from runs that aren't among those timed here. For a metal complex that any cycle doses, a whole silane, H2, O2, O3 and N2O, that is only among the forms in which it lands from the gas. Free molecules and solids were relaxed in rev-vdW-DF2 too, in cells and meshes of their own, and each method has one cutoff for them and the slab. Atoms count as bonded within 1.22 times the sum of their covalent radii plus 0.1 Å, and hollows of different stacking aren't told apart.", "search": "The learned potential PET-MAD began 18 scans and 40 guesses with the bonds half made, and refined the lowest, which it also tried at 24 other places. Another learned potential climbed from 32 copies of the lowest tops. DFT tried 3 of the lowest paths, and a lower one may exist. Moves between sites and conformers are taken to be faster than the step. One calculator jumped between all these structures, which is the likely cause of any warning on its trajectory's energy.", "known_errors": ["Against 15 barriers of small molecules on Ru, Rh, Ir and NiAl, derived from measurements (three are those of functionals that match molecular beams, one of them RPBE), the mean absolute error was 0.41 eV (46% of the mean size) in rev-vdW-DF2, 0.50 (55%) in r²SCAN+rVV10, 0.35 (39%) in optB88-vdW and 0.16 (18%) in RPBE. On average rev-vdW-DF2 put the 7 from the gas 0.56 eV (77%) too low, the 5 splittings on the surface 0.29 eV (31%) too low and the 3 recombinations 0.28 eV (22%) too high. In rev-vdW-DF2, 29 differences between them of over 0.2 eV (0.87 on average) were 58% off, and 86% had the right sign. So rev-vdW-DF2 missed our pass mark (0.2 eV and 25%, with differences under 50% off and 85% right in sign). RPBE met it. Trends between faces are barely tested. No measured case had a halogen, a precursor or a large ligand, or was on Mo or a silicide.", "A random 162 steps were searched again on PET-MAD alone, about three times as hard and from another seed. In rev-vdW-DF2 its top was over 0.1 eV lower (about 14% of a typical barrier) in 24, and that much higher in 11. Only 10 of the lower ones were converged saddles that lead to the products, and those were at most 0.5 eV lower.", "As a test of the program alone, VASP made r²SCAN+rVV10 single points on the same structures for 1099 steps of smaller fragments without spin. Its barriers differed from our DFT code's by a mean 0.004 eV (0.6% of their mean size), and by at most 0.03."], "outcome": "The top is a saddle that was converged on DFT's forces, with a negative curvature along its mode. DFT relaxations from its two sides gave the structures before and after it. Those could stop at 0.05 eV/Å, so either may be a shelf and no true minimum.", "top_above_the_reactants_eV": {"rev-vdW-DF2": 0.56, "r²SCAN+rVV10": 0.63, "optB88-vdW": 0.64, "RPBE": 0.56, "range": "0.08 eV, 13% of their mean size (0.08 eV without RPBE)"}, "top_above_the_free_molecule_eV": {"rev-vdW-DF2": -0.1, "r²SCAN+rVV10": -0.03, "optB88-vdW": -0.16, "RPBE": 0.87, "range": "1.03 eV, 355% of their mean size (0.13 eV without RPBE)", "signs": "differ, but only by RPBE's"}, "reaction_energy_eV": {"rev-vdW-DF2": -1.37, "r²SCAN+rVV10": -1.63, "optB88-vdW": -1.18, "RPBE": -1.05, "range": "0.58 eV, 44% of their mean size (0.45 eV without RPBE)", "signs": "agree"}, "rates": {"about": "By transition-state theory, at kT/h over the highest in free energy of the top and the two sides, with no tunnelling, diffusion or count of equivalent paths. Where two fragments meet, a constant is per site, and is to be multiplied by both coverages. The adsorbate's atoms vibrate harmonically on a rigid slab, with imaginary modes and those under 50 cm⁻¹ raised to that, which understates the entropy of what is loosely bound.", "°C": [200, 300, 400], "forward": {"rev-vdW-DF2_zero_point_change_to_the_top_eV": -0.03, "rev-vdW-DF2_prefactor_over_the_top_at_300_°C_per_s": "9.2e+12", "log10_rate_constant_per_s": {"rev-vdW-DF2": [7.3, 8.3, 9.0], "r²SCAN+rVV10": [6.5, 7.7, 8.5], "optB88-vdW": [6.5, 7.6, 8.5], "RPBE": [7.3, 8.4, 9.1], "range": [0.8, 0.8, 0.6], "range_without_RPBE": [0.8, 0.7, 0.5]}}, "backward": {"rev-vdW-DF2_zero_point_change_to_the_top_eV": -0.02, "rev-vdW-DF2_prefactor_over_the_top_at_300_°C_per_s": "8.3e+12", "log10_rate_constant_per_s": {"rev-vdW-DF2": [-7.5, -3.9, -1.4], "r²SCAN+rVV10": [-11.0, -6.8, -3.8], "optB88-vdW": [-6.2, -2.9, -0.5], "RPBE": [-4.1, -1.1, 1.0], "range": [6.9, 5.7, 4.8], "range_without_RPBE": [4.8, 3.9, 3.3]}}, "from_the_gas": {"about": "Of an ideal gas that is trapped at every collision, and then either leaves or takes this step, on 15 sites a nm².", "collisions_per_site_and_s_at_10_Pa": [3900.0, 3500.0, 3300.0], "log10_chance_per_collision": {"rev-vdW-DF2": [-3.7, -3.7, -3.7], "r²SCAN+rVV10": [-4.5, -4.3, -4.2], "optB88-vdW": [-3.1, -3.2, -3.3], "RPBE": [-14.1, -12.3, -11.0], "range": [11.0, 9.1, 7.7], "range_without_RPBE": [1.4, 1.1, 0.9]}}}, "in_rev-vdW-DF2": {"apart": {"SiFI3*": "no bond to the slab", "SiFI2*": "Si to 1 Co and 2 Si; I to 1 Si", "I*": "I to 1 Co and 1 Si"}, "along_the_path": {"before": {"eV_against_the_top_on_the_structures_mesh": -0.4, "parting_Si2–I5_Å": 2.45, "bonded": "no bond to the slab"}, "top": {"eV_against_the_top_on_the_structures_mesh": 0.0, "parting_Si2–I5_Å": 2.94, "bonded": "I to 1 Si; I to 1 Co and 1 Si"}, "after": {"eV_against_the_top_on_the_structures_mesh": -1.31, "parting_Si2–I5_Å": 3.6, "bonded": "Si to 1 Si; I to 1 Co and 1 Si"}}, "at_the_top": {"bonds_to_the_slab_Å": {"I3–Si(s)": [2.85], "I5–Si(s)": [2.64], "I5–Co(s)": [2.95]}, "own_bonds_Å": {"F1–Si2": 1.62, "Si2–I3": 2.67, "Si2–I4": 2.51, "Si2–I5": 2.94}, "bader_charge_e": -0.35, "bader_charges_e": {"F1": -0.87, "Si2": 1.42, "I3": -0.3, "I4": -0.39, "I5": -0.21}, "work_function_eV": {"clean": 5.15, "with_it": 5.18}, "d_band_centre_of_the_bonded_atoms_when_clean_eV": -1.26, "largest_move_of_a_slab_atom_Å": 0.13, "wavenumbers_cm-1": "32i 10 17 24 30 38 51 61 80 104 142 174 255 358 785", "structure_Å": "F1 0.00 0.00 3.17; Si2 -1.32 -0.72 3.78; I3 -3.21 0.91 2.81; I4 -1.24 -0.24 6.24; I5 -1.26 -3.18 2.18; Si(s) -2.97 1.34 0.01; Co(s) -1.09 -4.14 -0.60; Si(s) -1.09 -1.86 -0.11"}}, "notes": ["SiFI3* is taken as it lands from the gas, with no full bond from its Si to the slab. A form with one may be much lower, and may be the one in which it lands on another face.", "In RPBE the reactant lies above the free molecule at this structure, so that method's rates here mean little."], "run_times": ["a search for a fragment's poses with the learned potential PET-MAD (113 atoms): 919 s on 16 vCPUs (AMD EPYC).", "a search for a step's saddles with the learned potential PET-MAD (113 atoms): 1,028 s on 16 vCPUs (AMD EPYC).", "rev-vdW-DF2 search for a saddle and its ends in our DFT code, with the learned potential PET-MAD choosing the steps, 2 runs (113 atoms): 259 to 1,094 s each on 16 vCPUs (AMD EPYC).", "rev-vdW-DF2 relaxation of a slab in our DFT code (108 atoms): 32 s on 16 vCPUs (AMD EPYC).", "rev-vdW-DF2 single point on a slab in our DFT code, with a search for lower electronic states, 3 runs (108 to 113 atoms): 27 to 665 s each on 16 vCPUs (AMD EPYC, Intel Xeon).", "r²SCAN+rVV10 single point on a slab in our DFT code, with a search for lower electronic states, 2 runs (108 to 113 atoms): 159 to 540 s each on 16 vCPUs (AMD EPYC, Intel Xeon).", "optB88-vdW single point on a slab in our DFT code, with a search for lower electronic states, 2 runs (108 to 113 atoms): 43 to 146 s each on 16 vCPUs (AMD EPYC, Intel Xeon).", "RPBE single point on a slab in our DFT code, with a search for lower electronic states, 2 runs (108 to 113 atoms): 38 to 45 s each on 16 vCPUs (AMD EPYC).", "searches for saddles and their ends with a learned potential, and not DFT (113 atoms): 18 s on one shared H100.", "rev-vdW-DF2 force constants of an adsorbate by finite differences in our DFT code (113 atoms): 553 s on 16 vCPUs (AMD EPYC)."]}